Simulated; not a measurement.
{"formula": "Cs2NaAgF6", "space_group": "Fm-3m", "property": "effective masses", "method": {"name": "r²SCAN without spin–orbit coupling or phonons, as the bare bands' conductivity masses, averaged over each edge's carriers at 300 K", "program": "The DFT code and BoltzTraP2 26.3.1"}, "notes": ["The distance to the next band is the least at one k-point, among the states within 0.1 eV of the edge.", "The masses are averaged over magnetic domains.", "The moments are held in their order, which a real crystal may have lost at 300 K. Another order, even of nearly the same energy, can halve or double a heavy mass.", "The remaining notes are on the crystal's structure and ground state.", "r²SCAN can choose the wrong magnetic order, or give one to a crystal that really has none."], "caution": "Some of these results are doubtful; see the notes after them.", "values": {"electron_mass_mₑ": 3.9, "electron_density_of_states_mass_mₑ": 4.4, "effective_density_of_conduction_states_at_300_K_per_cm3": 2.3e+20, "distance_to_the_next_conduction_band_of_its_spin_eV": 0.08, "hole_mass_mₑ": 11, "hole_density_of_states_mass_mₑ": 10, "effective_density_of_valence_states_at_300_K_per_cm3": 8.4e+20, "distance_to_the_next_valence_band_of_its_spin_eV": 0.0}, "structure": {"cell": {"a": 8.846}, "sites": [["Cs", "8c", 0.25, 0.25, 0.25], ["Na", "4a", 0, 0, 0], ["Ag", "4b", 0.5, 0.5, 0.5], ["F", "24e", 0.2635, 0, 0]], "relaxed_in": "r²SCAN", "starting_structure": "a calculated one from the Open Quantum Materials Database"}, "ground_state": {"method": "r²SCAN", "program": "dft", "energy_above_hull_meV_per_atom": 0, "magnetic_order": "antiferromagnetic"}, "notes_on_the_results": {"notes": ["The gap of these bands, 1.30 eV, is well under HSE06's, 2.82, so their edges may be other states than the real ones, or have other shapes.", "The magnetic cell is twice as large as the crystal's primitive cell. That folds the bands, so the next band can be the same one, brought from another wavevector.", "The remaining notes are on the crystal's structure and ground state.", "Without a U, the gap in r²SCAN of a compound with moments on an open d shell can be several times too narrow."], "on_the_method": {"known_error": "We have no test on magnets or on bands as narrow as its electrons' and holes', whose masses depend strongly on the functional, and whose real carriers often hop as small polarons."}}, "run_times": {"this_property": ["r²SCAN single point with band energies, 5 runs (20 atoms, 108 k-points, spin-polarised): from 11 s (bands at 1 k-point) to 80 s (bands at 320 k-points) on 16 vCPUs (Intel Xeon), summing to 3.6 min.", "BoltzTraP2, band interpolation and Boltzmann transport (20 atoms, 8 bands, 122 irreducible k-points): 4 s on 4 vCPUs (AMD EPYC).", "Together these used 57 vCPU-minutes."]}}